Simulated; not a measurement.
{"formula": "Ba2Bi2O7", "space_group": "Imma", "property": "lattice thermal conductivity", "of": {"temperature_K": 600}, "method": {"name": "the phonons' Boltzmann equation with three-phonon, four-phonon and isotope scattering, and wave-like tunnelling between branches, on forces from r²SCAN", "program": "The DFT code, phono3py 4.13 and FourPhonon 1.3, with our own scripts for the force constants", "known_error": "In our test of r²SCAN near 300 K on 7 crystals with such strongly damped phonons, it was typically a factor of 1.4 from the measured value, and mostly too low."}, "notes": ["The crystal is taken as perfectly ordered, and any mixing of its elements on one kind of site, as in a solid solution, would usually lower the conductivity, and greatly if their masses differ widely.", "The conductivity is a mean over directions, for the perfect lattice as it is at 0 K, whether or not that survives to this temperature.", "The force constants were fitted to the forces in 64 randomly displaced supercells, with Born charges found by perturbation theory with r²SCAN.", "The strongest bonds set the cubic forces' share, which says little of a loosely held atom.", "The carriers' medians are weighted by the heat that each mode carries, and that of the free path needn't be the product of the other two. These medians follow whichever modes still carry the heat, so more scattering can raise them.", "Branches are counted from the lowest at each wavevector.", "The phonons' mesh has 250 wavevectors, and a listed mode's share of the heat is that of all its equivalent wavevectors together. The modes nearest Γ also stand for the longer waves that the mesh misses, so their shares, and those of the lowest frequencies, depend on the mesh. The four-phonon rates are sampled at random, so the lifetime and share of a mode that is scattered mostly that way can be far off.", "Tunnelling between branches is in the conductivity, and is left out of the shares of the heat and of the medians.", "The grains' walls are taken to scatter every phonon. The values by axis within one grain have the bulk crystal's tunnelling.", "An element's sites are numbered in the order in which the structure lists them.", "Wavevectors q are in the reciprocal axes of the conventional cell.", "The vibrations are calculated without spin–orbit coupling, which can shift them with such heavy atoms."], "caution": "Some of these results are doubtful; see the notes after them.", "values": {"conductivity_W_per_m_K": 1.6, "conductivity_by_axis_W_per_m_K": {"a": 1.6, "b": 1.8, "c": 1.4}, "isotopically_pure_conductivity_W_per_m_K": 1.6, "conductivity_in_100_nm_grains_W_per_m_K": 1.4, "conductivity_by_axis_within_one_100_nm_grain_W_per_m_K": {"a": 1.4, "b": 1.5, "c": 1.2}, "frequency_below_which_heat_is_carried_in_100_nm_grains_cm-1": {"50%": 54, "90%": 274}, "percent_of_heat_by_the_lowest_three_branches_in_100_nm_grains": 49, "lattice_thermal_diffusivity_mm2_per_s": 0.67, "isochoric_heat_capacity_MJ_per_m3_K": 2.4, "heat_carriers": {"median_free_path_nm": 17, "median_speed_km_per_s": 2.4, "median_lifetime_ps": 6.4, "percent_of_heat_capacity_that_carries_half_the_heat": 0.42}, "frequency_below_which_heat_is_carried_cm-1": {"50%": 40, "90%": 210}, "percent_of_heat_by_frequency_cm-1": {"0 to 50": 58, "50 to 100": 21, "100 to 150": 8, "150 to 200": 2, "200 to 250": 1, "250 to 300": 2, "300 to 350": 1, "350 to 400": 1, "over 400": 4}, "percent_of_heat_by_branch": {"1": 21, "2": 28, "3": 11, "4": 2, "5": 3, "6": 5, "7 to 66": 31}, "modes_that_carry_the_most_heat": [{"branch": 3, "at": "q = (0, 1/5, 0)", "equivalent_wavevectors": 2, "frequency_cm-1": 29, "speed_km_per_s": 4.7, "lifetime_ps": 21, "percent_of_heat": 5.2}, {"branch": 2, "at": "q = (1/5, 1/5, 0)", "equivalent_wavevectors": 4, "frequency_cm-1": 26, "speed_km_per_s": 2.4, "lifetime_ps": 30, "percent_of_heat": 4.7}, {"branch": 2, "at": "q = (0, 1/5, 0)", "equivalent_wavevectors": 2, "frequency_cm-1": 19, "speed_km_per_s": 3.0, "lifetime_ps": 45, "percent_of_heat": 4.6}, {"branch": 2, "at": "q = (0, 1/5, 1/5)", "equivalent_wavevectors": 4, "frequency_cm-1": 26, "speed_km_per_s": 2.5, "lifetime_ps": 23, "percent_of_heat": 3.8}, {"branch": 3, "at": "q = (1/5, 0, 0)", "equivalent_wavevectors": 2, "frequency_cm-1": 42, "speed_km_per_s": 4.7, "lifetime_ps": 8.0, "percent_of_heat": 3.1}, {"branch": 1, "at": "q = (0, 0, 1/5)", "equivalent_wavevectors": 2, "frequency_cm-1": 20, "speed_km_per_s": 2.3, "lifetime_ps": 32, "percent_of_heat": 3.0}, {"branch": 2, "at": "q = (1/5, 0, 0)", "equivalent_wavevectors": 2, "frequency_cm-1": 25, "speed_km_per_s": 2.9, "lifetime_ps": 20, "percent_of_heat": 3.0}, {"branch": 6, "at": "q = (1/5, 1/5, 1/5)", "equivalent_wavevectors": 8, "frequency_cm-1": 63, "speed_km_per_s": 3.8, "lifetime_ps": 3.8, "percent_of_heat": 2.7}], "heat_capacity_weighted_anharmonic_linewidth_percent_of_frequency": 7.1, "cubic_forces_at_classical_thermal_displacements_percent_of_harmonic": 24, "four_phonon_percent_of_heat_carrying_phonons_scattering": 17, "tunnelling_percent_of_conductivity": 33}, "structure": {"cell": {"a": 8.011, "b": 11.038, "c": 8.175}, "sites": [["Ba", "4a", 0, 0, 0], ["Ba", "4c", 0.25, 0.25, 0.25], ["Bi", "4b", 0, 0, 0.5], ["Bi", "4d", 0.25, 0.25, 0.75], ["O", "4e", 0, 0.25, 0.8512], ["O", "8h", 0, 0.0915, 0.2851], ["O", "16j", 0.204, 0.1192, 0.5673]], "relaxed_in": "r²SCAN", "starting_structure": "a guess, made by putting other elements into another crystal's structure, and relaxing or resizing it with learned potentials"}, "ground_state": {"method": "r²SCAN", "program": "dft", "energy_above_hull_meV_per_atom": 0, "magnetic_order": "none"}, "notes_on_the_results": {"notes": ["The conductivity would be 18% higher without four-phonon scattering, and unchanged in the relaxation-time approximation.", "Our own correction for the longest sound waves, which phono3py's mesh samples poorly, gives 12% of the conductivity.", "Tunnelling isn't calculated again for the mean values without four-phonon scattering, with one isotope of each element and in grains, but is held at 0.53 W/(m K).", "By the fitted force constants, the lowest optical mode at Γ is 45 cm⁻¹, with 88% of its kinetic energy on Ba (48% on Ba2 and 40% on Ba1); and the lowest mode of the waves that double the cell, at q = (1/2, 1/2, 0), is 47 cm⁻¹, moving the atoms mostly along c, with 81% of its kinetic energy on Ba (68% on Ba2 and 13% on Ba1) and 15% on Bi.", "At 600 K its phonons are strongly damped. Heat then also shifts their frequencies, which is left out, and can change the value by a third or more.", "A separate calculation of its harmonic spectrum, by frozen waves, found no imaginary mode at its own wavevectors.", "The remaining notes are on the crystal's structure and ground state.", "At its size, the gap in r²SCAN is typically 20 to 40% too narrow, by our tests, and can be under half the real one."]}, "run_times": {"this_property": ["Drawing of randomly displaced supercells: 2 s on 4 vCPUs (Intel Xeon).", "r²SCAN single point, 68 runs: from 8 s (66 atoms, 4 k-points) to 96 s (110 atoms, 12 k-points) on 16 vCPUs, summing to 26 min.", "r²SCAN DFPT permittivity and Born charges with their ground state (22 atoms, 4×4×4 k-mesh, further k-points of its own for the field's response): 86 s on 16 vCPUs (AMD EPYC).", "phono3py and FourPhonon, phonon Boltzmann transport with three-phonon scattering and randomly sampled four-phonon processes, after a fit of force constants to given forces (22 atoms, 250 three-phonon q-points): 4.5 min on 16 vCPUs (Intel Xeon).", "Together these used 8.4 vCPU-hours."]}}